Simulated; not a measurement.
{"formula": "RhCu2Sn4", "space_group": "R-3m", "property": "relaxed structure and formation energy", "method": {"name": "r²SCAN", "program": "dft", "known_error": "On alloys and other crystals with few anions or none in our tests, it missed measured formation enthalpies by 0.05 eV per atom and volumes by 1.5% on average. Its competing phases and elements may have used any of our builds. Put on one zero, their energies agreed within 0.13 meV per atom in nine of ten, but about one magnetic run in fifty ended in another state."}, "notes": ["A learned potential took the relaxation's first steps, and DFT finished it. No distortion of lower symmetry was looked for, except any that an order of spins or orbitals brings, so the crystal may be unstable against one.", "The values with spin–orbit coupling rest on a further run, with no atom moved. All the others leave it out.", "The hull is built from a list of measured and predicted phases of these elements, in the same method. Most of those were relaxed by a learned potential and then loosely by DFT, which in a few left the potential's cell as it was.", "In our tests the cohesive energies of 22 transition metals missed by 0.4 eV per atom on average, and a compound carries its elements' errors in proportion.", "The states at the Fermi level are averaged over about 0.1 eV.", "A label such as Sn1 counts that element's sites, in the structure's order.", "The formation energy is relative to fcc Rh, fcc Cu and grey Sn.", "Our list of phases has no other structure of this formula, so none was compared.", "r²SCAN puts grey tin, the reference for Sn, about 0.1 eV per atom too far below white tin, the metal (against the real difference in Mehl et al., arXiv:2010.07168). So a metal's formation energy can be about 0.1 eV too high for each Sn atom, as our fit to measured intermetallics also finds, with a wide scatter. That changes its energy above the hull only where elemental Sn is a competing phase."], "structure": {"cell": {"a": 4.239, "c": 27.06}, "sites": [["Rh", "3a", 0, 0, 0], ["Cu", "6c", 0, 0, 0.0961], ["Sn", "6c", 0, 0, 0.1998], ["Sn", "6c", 0, 0, 0.3764]], "relaxed_in": "r²SCAN", "before_relaxation": {"source": "a calculated one from the Alexandria database", "space_group": "R-3m", "cell": {"a": 4.281, "c": 27.424}, "sites": [["Rh", "3a", 0, 0, 0], ["Cu", "6c", 0, 0, 0.0961], ["Sn", "6c", 0, 0, 0.2005], ["Sn", "6c", 0, 0, 0.377]]}}, "values": {"formation_energy_eV_per_atom": -0.096, "energy_above_hull_meV_per_atom": 79, "cohesive_energy_eV_per_atom": 3.85, "band_gap_eV": 0.0, "states_at_fermi_level_per_eV_per_atom": 0.37, "unenhanced_sommerfeld_coefficient_mJ_per_K2_per_mol_of_atoms": 0.86, "density_g_per_cm3": 8.34, "volume_Å3_per_atom": 20.05, "magnetic_order": "none", "formation_energy_with_spin_orbit_eV_per_atom": -0.093, "band_gap_with_spin_orbit_eV": 0.0, "states_at_fermi_level_with_spin_orbit_per_eV_per_atom": 0.36, "dimensions_of_bonding": 3, "is_polar": false, "nearest_neighbours_Å": {"Rh–Cu": 2.6, "Cu–Sn": 2.65, "Rh–Sn": 2.71}, "neighbours": {"Rh": "2 Cu at 2.60 Å and 6 Sn at 2.71 Å", "Cu": "1 Rh at 2.60 Å and 7 Sn (3 at 2.65, 1 at 2.80 and 3 at 2.84 Å)", "Sn1": "4 Cu (3 at 2.65 and 1 at 2.80 Å) and 6 Sn (3 at 3.03 and 3 at 3.46 Å)", "Sn2": "3 Rh at 2.71 Å, 3 Cu at 2.84 Å and 6 Sn (3 at 3.38 and 3 at 3.46 Å)"}, "lowest_mixture_of_other_formulas": [{"formula": "RhSn2", "space_group": "Fm-3m", "share_of_atoms": 0.429, "formation_energy_eV_per_atom": -0.407, "structure_is_by_analogy": true}, {"formula": "Cu", "share_of_atoms": 0.286}, {"formula": "Sn", "share_of_atoms": 0.286}], "energy_above_that_mixture_meV_per_atom": 79}, "notes_on_the_results": {"notes": ["No lower state came from starting with parallel or opposed spins."]}, "run_times": {"relaxation_and_ground_state": ["The learned potential PET-MAD, first guess at the structure, which DFT may not use (7 atoms): 17 s on 4 vCPUs (AMD EPYC).", "r²SCAN single point, 7 runs (7 atoms): from 8 s (338 k-points, light settings) to 17 s (338 k-points, spin-polarised, light settings) on 4 vCPUs (AMD EPYC), summing to 90 s.", "r²SCAN single point, 3 runs (14 atoms, spin-polarised, light settings): from 14 s (169 k-points) to 19 s (196 k-points) on 16 vCPUs (AMD EPYC), summing to 51 s.", "r²SCAN relaxation (7 atoms, 338 k-points, 5 steps): 19 s on 4 vCPUs (AMD EPYC).", "r²SCAN single point with band energies (7 atoms, 392 k-points, bands at 180 k-points): 25 s on 4 vCPUs (AMD EPYC).", "r²SCAN single point with density of states (7 atoms, 196 k-points, 1,568-point k-mesh for the density of states): 15 s on 4 vCPUs (AMD EPYC).", "r²SCAN+SOC single point with density of states (7 atoms, 196 k-points, 1,568-point k-mesh for the density of states): 21 s on 16 vCPUs (AMD EPYC).", "Together these used 30 vCPU-minutes."]}}